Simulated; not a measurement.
{"formula": "BaSr2Au6", "space_group": "P6/mmm", "property": "band gap", "method": {"name": "HSE06, without phonons or spin–orbit coupling", "program": "dft", "known_error": "In our tests HSE06 closed several narrow gaps, of up to 0.3 eV, and an optical one of 0.75 eV. A zero can also be false where the real crystal has a lower symmetry."}, "structure": {"cell": {"a": 8.265, "c": 4.037}, "sites": [["Ba", "1a", 0, 0, 0], ["Sr", "2c", "1/3", "2/3", 0], ["Au", "6k", 0.3353, 0, 0.5]], "relaxed_in": "r²SCAN", "starting_structure": "a calculated one from the Alexandria database"}, "values": {"band_gap_eV": 0.0, "band_gap_with_spin_orbit_eV": null}, "ground_state": {"method": "r²SCAN", "program": "dft", "energy_above_hull_meV_per_atom": 10, "band_gap_eV": 0.0, "band_gap_with_spin_orbit_eV": 0.0, "magnetic_order": "none"}, "notes_on_the_results": {"notes": ["HSE06 with spin–orbit coupling wasn't run, since so plain a metal would have no gap with it either."]}, "run_times": {"this_property": ["HSE06 single point with band energies (9 atoms, 112 k-points, bands at 8 k-points): 50 s on 16 vCPUs (AMD EPYC)."]}}